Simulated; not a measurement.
{"formula": "Bi2O2Se", "space_group": "I4/mmm", "property": "the gap and the moments in a hybrid functional", "method": {"name": "a hybrid functional, starting from the crystal as relaxed in r²SCAN", "program": "dft", "settings": {"hybrid": "B3LYP"}, "run_in": "B3LYP", "as_run": ["The DFT code calculated the crystal as relaxed in r²SCAN, with no atom moved, in B3LYP, which has 20% exact exchange at every range, with parameters fitted to molecules."], "in_general": "Bands and any moments are made self-consistent in the hybrid from the ground state's magnetic order, with atoms held and without spin–orbit coupling. The less a crystal screens, the more exact exchange it needs. In our tests against 125 nonmagnetic solids' measured gaps, HSE06 was mostly nearer where PBE0 gave under 5 eV, which averaged 0.5 too wide. PBE0 was nearer above. Beyond 6.5 eV both fell short. The DFT code gives the levels and the moments, and our own scripts find the band edges among them.", "caveats": ["Spin–orbit coupling, which is left out, may narrow or close this gap. In our tests on 266 insulators with bismuth, pooled over methods from PBE and r²SCAN to hybrids and G₀W₀, it took 0.45 eV off the gap in the median, and up to 1.7."]}, "notes": ["The DFT code calculated the crystal as relaxed in r²SCAN, with no atom moved, in B3LYP, which has 20% exact exchange at every range, with parameters fitted to molecules."], "structure": {"cell": {"a": 3.893, "c": 12.287}, "sites": [["Bi", "4e", 0, 0, 0.3524], ["O", "4d", 0, 0.5, 0.25], ["Se", "2a", 0, 0, 0]], "relaxed_in": "r²SCAN", "starting_structure": "a calculated one from the Materials Project"}, "values": {"band_gap_by_B3LYP_in_eV": 1.52}, "notes_on_the_results": {"notes": ["Band gap (B3LYP): 1.52 eV, indirect, from the zone-boundary point k = (0.5, 0, 0.5) to Γ. The least direct gap is 2.53 eV, at Γ. Spin–orbit coupling, which is left out, may narrow or close this gap. In our tests on 266 insulators with bismuth, pooled over methods from PBE and r²SCAN to hybrids and G₀W₀, it took 0.45 eV off the gap in the median, and up to 1.7. r²SCAN's own gap is 0.84 eV, and its least direct gap is 1.79 eV. Here k is in the reciprocal axes of the conventional cell."]}, "run_times": {"this_calculation": ["B3LYP single point (5 atoms, 147 k-points): 9 s on 16 vCPUs (AMD EPYC).", "B3LYP single point with band energies (5 atoms, 147 k-points, bands at 4 k-points): 24 s on 16 vCPUs (AMD EPYC).", "Together these used 8.8 vCPU-minutes."]}}